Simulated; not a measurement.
{"formula": "LaMgAg2In2", "space_group": "P-3m1", "property": "Bader charges", "method": {"name": "r²SCAN, with Bader's analysis of the density", "program": "our DFT code", "known_error": "In our tests on over 100 crystals, our DFT code's and VASP's mean charges of an element differed by 0.01 e in the median, and by about 0.3 e at most, in perchlorates, where our DFT code's match a calculation with all the electrons."}, "notes": ["A Bader charge is not an oxidation state: in a salt it's usually smaller, and in an alloy it also counts how the atoms share the space.", "Our own script averages the atoms' charges, and gives any maximum of the density on a bond between two like atoms of a non-metal or metalloid to those atoms.", "Electrons between the atoms, as in an electride, count as an atom's unless the density has a maximum there."], "structure": {"cell": {"a": 4.717, "c": 7.434}, "sites": [["La", "1a", 0, 0, 0], ["Mg", "1b", 0, 0, 0.5], ["Ag", "2d", "1/3", "2/3", 0.3233], ["In", "2d", "1/3", "2/3", 0.7294]], "relaxed_in": "r²SCAN", "starting_structure": "a calculated one from the Alexandria database"}, "values": {"mean_charges_e": {"La": 1.46, "Mg": 1.53, "Ag": -0.99, "In": -0.5}, "mean_basin_volumes_Å3": {"La": 25.6, "Mg": 7.1, "Ag": 27.1, "In": 28.2}}, "ground_state": {"method": "r²SCAN", "program": "our DFT code", "energy_above_hull_meV_per_atom": 50, "magnetic_order": "none"}, "run_times": {"this_property": ["Our DFT code, r²SCAN single point with Bader charges (6 atoms, 756 k-points): 18 s on 4 vCPUs (AMD EPYC)."]}}